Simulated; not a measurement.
{"formula": "Ag2CrO2(PO4)", "space_group": "C2/m", "property": "band gap", "method": {"name": "HSE06, without phonons or spin–orbit coupling", "program": "dft", "known_error": "In our tests on 44 magnetic insulators of 3d metals, HSE06 missed the measured gap, mostly an edge of absorption, by 0.7 eV on average, and was usually too wide."}, "notes": ["The least direct gap is taken within one spin.", "HSE06 can hold up moments and open a false gap in a compound that is really a metal, as many with one d electron or a mixed valence are.", "Coordinates of k are in the reciprocal axes of the conventional cell.", "The remaining notes are on the crystal's structure and ground state.", "r²SCAN+U can choose the wrong magnetic order, or give one to a crystal that really has none."], "caution": "The crystal's structure or ground state is in some doubt; see the notes after the results.", "structure": {"cell": {"a": 12.204, "b": 6.321, "c": 6.329, "beta": 91.32}, "sites": [["Ag", "8j", 0.1041, 0.2545, 0.1261], ["Cr", "4i", 0.1185, 0, 0.5791], ["P", "4i", 0.3458, 0, 0.3435], ["O", "4i", 0.0094, 0, 0.3038], ["O", "4i", 0.2123, 0, 0.7586], ["O", "4i", 0.2184, 0, 0.3237], ["O", "4i", 0.3937, 0, 0.1218], ["O", "8j", 0.116, 0.3044, 0.532]], "relaxed_in": "r²SCAN+U (U = 1 eV on Cr)", "starting_structure": "a calculated one from the Open Quantum Materials Database"}, "values": {"band_gap_eV": 1.76, "gap_type": "indirect", "valence_top_at": "Γ", "conduction_bottom_at": "zone-boundary point k = (0.5, 0.5, 0)", "least_direct_gap_eV": 1.92, "least_direct_gap_at": "Γ", "sizes_of_the_largest_moments_within_atomic_spheres_μB": {"Cr": 0.9, "O": 0.19}}, "ground_state": {"method": "r²SCAN+U", "program": "dft", "energy_above_hull_meV_per_atom": 61, "band_gap_eV": 0.47, "magnetic_order": "ferromagnetic", "kind_of_order_is_decided_in_this_method": false}, "notes_on_the_results": {"notes": ["Both edges belong to the majority spin.", "The remaining notes are on the crystal's structure and ground state.", "The magnetic order is undecided, since the lowest states are too close to rank with confidence.", "The gap depends on the order: in r²SCAN+U and on the same k-points, another state, with opposed spins and no net moment, has a gap that is 0.25 eV wider."]}, "run_times": {"this_property": ["HSE06 single point with band energies (20 atoms, 36 k-points, bands at 4 k-points, spin-polarised): 73 s on 16 vCPUs (AMD EPYC)."]}}